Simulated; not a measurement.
{"formula": "Pd2PoO4", "space_group": "I4_1/a", "property": "spin–orbit splittings at the band edges", "method": {"name": "r²SCAN with spin–orbit coupling", "program": "dft", "known_error": "In our tests on 11 semiconductors with no atom heavier than tellurium, r²SCAN's split-off energies were typically 5% under the measured ones (in Carrier and Wei, arXiv:cond-mat/0403409), while its gaps are usually too narrow, and its spin splittings have had only one test against measurement (Sakano et al., arXiv:1205.3005)."}, "notes": ["The bands, and so the gap, were made self-consistent with spin–orbit coupling, with no atom moved.", "The crystal has an inversion, which with time reversal keeps every level twofold, so no band's spins are split.", "Coordinates of k are in the reciprocal axes of the conventional cell.", "The remaining notes are on the crystal's structure and ground state.", "Nearly all the compounds of Po from which the hull is built are copies of like elements' compounds, so a missing competing phase is likelier than usual.", "The ground state's two gaps alone don't show whether spin–orbit coupling has inverted the bands.", "Without spin–orbit coupling, the gap in r²SCAN of a compound of Pb, Bi or Po can be far wider than the real one, as it is in PbTe and Bi₂Te₃."], "caution": "Some of these results are doubtful; see the notes after them.", "values": {"r²SCAN_gap_without_the_coupling_eV": 0.28, "r²SCAN_gap_with_the_coupling_eV": 0.24, "valence_top_at": "near k = (0.57, 0.02, 0.01)", "conduction_bottom_at": "near k = (0.31, 0.18, 0.4)", "valence_spin_splitting_meV": 0, "valence_spin_splitting_coefficient_α_eV_Å": 0, "conduction_spin_splitting_meV": 0, "conduction_spin_splitting_coefficient_α_eV_Å": 0}, "structure": {"origin_choice": 2, "cell": {"a": 5.878, "c": 9.888}, "sites": [["Pd", "8c", 0, 0, 0], ["Po", "4b", 0, 0.25, 0.625], ["O", "16f", 0.1594, 0.0617, 0.8203]], "relaxed_in": "r²SCAN", "starting_structure": "a guess, made by putting other elements into another crystal's structure, with its cell estimated from like compounds, by learned potentials and a fit to DFT's volumes"}, "ground_state": {"method": "r²SCAN", "program": "dft", "energy_above_hull_meV_per_atom": 20, "magnetic_order": "none"}, "notes_on_the_results": {"notes": ["In so narrow a gap the coupling may have inverted the bands, which this calculation doesn't check.", "Without the coupling, neither edge is a threefold level that lies clear of the other bands, so no split-off energy is given."]}, "run_times": {"this_property": ["r²SCAN+SOC single point with band energies (14 atoms, 5×5×5 k-mesh, with a search for the band edges over many further k-points): 5.9 min on 16 vCPUs (Intel Xeon)."]}}